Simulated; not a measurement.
{"formula": "HfPtAl", "space_group": "P-62m", "property": "phonon-limited electrical resistivity", "method": {"name": "Harmonic phonons and their coupling to the electrons by linear response in PBEsol, with spin–orbit coupling, and then the Boltzmann equation, whose result our own script scales to the converged plasma energy", "program": "dft", "known_error": "In our tests on 16 heavy metals it gave 0.6 to 1.3 times the measured resistivities, and typically 0.85 times."}, "notes": ["The mesh of phonons stands for a supercell 12 Å wide. The electrons' smearing of 0.4 eV, with which the phonons were calculated, can hide a weak charge-density wave. For the sums over the Fermi surface, the phonons and their coupling were interpolated onto a much denser mesh.", "The resistivity that is given without an axis is the inverse of the conductivity's mean over directions, the mean free path is a mean too, and the plasma energy a root mean square.", "In our tests on 19 superconductors, which were without spin–orbit coupling, λ in PBEsol missed the value inferred from experiment by a factor of 1.4 on average.", "It's in PBEsol since we don't run r²SCAN's linear response with spin–orbit coupling."], "caution": "Some of these results are doubtful; see the notes after them.", "values": {"resistivity_300K_microohm_cm": 98, "resistivity_by_axis_300K_microohm_cm": {"a": 280, "c": 42}, "resistivity_rise_300K_percent_per_K": 0.35, "resistivity_77K_microohm_cm": 21, "resistivity_of_8nm_wire_along_best_of_three_axes_300K_microohm_cm": 47, "current_weighted_mean_free_path_300K_nm": 2.5, "drude_lifetime_300K_fs": 5.8, "electronic_thermal_conductivity_by_wiedemann_franz_300K_W_per_m_K": 7.5, "plasma_energy_eV": 2.9, "plasma_energy_by_axis_eV": {"a": 1.4, "c": 4.7}, "root_mean_square_fermi_speed_1e6_m_per_s": 0.32, "states_of_both_spins_at_fermi_level_per_eV_per_atom": 0.54, "electron_phonon_coupling_lambda": 0.65, "transport_electron_phonon_coupling": 0.73, "phonon_energy_below_which_half_of_the_transport_coupling_lies_meV": 7.7, "phonon_energy_below_which_half_of_the_resistivity_at_77K_lies_meV": 6.5}, "structure": {"cell": {"a": 6.726, "c": 3.996}, "sites": [["Hf", "3f", 0.416, 0, 0], ["Pt", "1a", 0, 0, 0], ["Pt", "2d", "1/3", "2/3", 0.5], ["Al", "3g", 0.7523, 0, 0.5]], "relaxed_in": "r²SCAN", "starting_structure": "a calculated one from the Materials Project"}, "ground_state": {"method": "r²SCAN", "program": "dft", "energy_above_hull_meV_per_atom": 9, "magnetic_order": "none"}, "notes_on_the_results": {"notes": ["A separate calculation in r²SCAN, without spin–orbit coupling, gave 63 μΩ cm at 300 K, so either value may be well off.", "The values aren't for the structure given, but for the one to which it relaxes again in PBEsol without spin–orbit coupling, where its volume is 1.2% smaller and its cell's proportions change by 5%.", "The density of states is averaged over much less than 0.1 eV, and a mean over that range differs from it.", "In μΩ cm, the resistivity is 1207 times the transport coupling, λ_tr, over the square of the plasma energy in eV, times 0.98 for how fully 300 K excites the phonons, and times 0.97 for the rest: the current favours the states that scatter least, and the bands change within kT of the Fermi level. The rise with temperature and the value at 77 K are by Ziman's formula, which at 77 K lay 10 to 80% above the full Boltzmann equation in our tests.", "The mean free path is so short that a real crystal's resistivity would begin to saturate, below the value given. The wire is a square one along c, the best of three directions at right angles, whose walls scatter every electron diffusely. Wires in other directions may differ: in our two tests on cubic metals, they gave up to 7% more in NiAl, and about twice as much in ReO₃.", "The mean free path isn't scaled to the converged plasma energy, and its convergence with the mesh for the Fermi surface wasn't checked. With an eighth of the points on the mesh for the Fermi surface, the resistivity comes out 2% higher, and the wire's differs by 1%. The density of states on the mesh for the Fermi surface is 3% below the converged one, so λ is probably about as much too low. The figure that is given for the states at the Fermi level is the converged one, and not the mesh's. The phonons' own mesh wasn't refined. At q = (0, 0, 0.5) and q = (0.5, 0, 0.5) in the reciprocal axes of the cell that is given, where a distortion would double the primitive cell, the phonons are merely interpolated, so an instability there could be missed.", "The remaining notes are on the crystal's structure and ground state.", "The crystal lies 9 meV per atom above another structure of this formula, one from the Materials Project in space group P-62c."]}, "run_times": {"this_property": ["PBEsol single point, 2 runs (9 atoms): 10 s (96 k-points) and 10 s (832 k-points) on 4 vCPUs.", "PBEsol relaxation (9 atoms, 360 k-points, 10 steps): 31 s on 4 vCPUs (Intel Xeon 6975P-C).", "PBEsol+SOC DFPT electron–phonon coupling with its ground state, Boltzmann resistivity and Eliashberg equations (9 atoms, 324 k-points, 12-point q-mesh, 6,144-point fine k- and q-mesh): 60 min on 60 vCPUs (Intel Xeon).", "Together these used 60 vCPU-hours."]}}